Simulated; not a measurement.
{"formula": "Hf2AlSi", "space_group": "Amm2", "property": "plasma frequency and Fermi velocity", "method": {"name": "r²SCAN", "program": "The DFT code and BoltzTraP2 26.3.1", "known_error": "In our tests on 28 metals, its plasma frequencies missed the measured ones by 13% in the median and were mostly too high, most of all in the magnets Fe and FeSn, at 1.7 and 2.6 times the measured."}, "notes": ["BoltzTraP2 interpolated the bands from 475 irreducible k-points. The sums over the Fermi surface are at 300 K, without spin–orbit coupling. The plasma frequency is Drude's, unscreened. All electrons are taken to have one mean free path λ, which isn't calculated. Correlations that make electrons heavier are left out."], "values": {"plasma_frequency_eV": 4.3, "rms_fermi_velocity_1e5_m_per_s": 5.25, "resistivity_times_mean_free_path_1e-16_ohm_m2": 14.6, "lowest_plasma_frequency_eV": 3.73, "highest_plasma_frequency_eV": 4.95, "resistivity_times_mean_free_path_along_best_axis_1e-16_ohm_m2": 11.3, "resistivity_times_mean_free_path_along_worst_axis_1e-16_ohm_m2": 18.6}, "structure": {"cell": {"a": 3.81, "b": 3.746, "c": 10.069}, "sites": [["Hf", "2a", 0, 0, 0], ["Hf", "2b", 0.5, 0, 0.2956], ["Al", "2a", 0, 0, 0.7249], ["Si", "2b", 0.5, 0, 0.5694]], "relaxed_in": "r²SCAN", "starting_structure": "a calculated one from the Materials Project"}, "ground_state": {"method": "r²SCAN", "program": "dft", "energy_above_hull_meV_per_atom": 51, "magnetic_order": "none"}, "notes_on_the_results": {"notes": ["The plasma frequency is 4.95 eV along a, 4.12 along b and 3.73 along c, with a root mean square of 4.30. On their own k-mesh, these sums have 0.46 states per eV and atom at the Fermi level.", "The resistivity times λ is 11.3 × 10⁻¹⁶ Ω m² along a, 15.6 along b and 18.6 along c, with a harmonic mean of 14.6."]}, "run_times": {"this_property": ["r²SCAN single point with band energies, 3 runs (4 atoms, 672 k-points): from 16 s (bands at 170 k-points) to 21 s (bands at 320 k-points) on 4 vCPUs (AMD EPYC), summing to 58 s.", "BoltzTraP2, band interpolation and Boltzmann transport, 2 runs (4 atoms, 3 bands): 4 s (170 irreducible k-points) and 5 s (475 irreducible k-points) on 4 vCPUs (AMD EPYC).", "Together these used 4.5 vCPU-minutes."]}}